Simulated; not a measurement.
{"material": "amorphous B₀.₆Ti₀.₄O₁.₄₆N₀.₁₆ on InP", "family": "amorphous insulators on silicon, germanium and other cubic channels", "design": {"channel": "InP", "host": "B", "guest": "Ti", "share": 0.4, "nitrogen": 0.1}, "what": "one periodic stack of amorphous B₀.₆Ti₀.₄O₁.₄₆N₀.₁₆ and InP(001), with two interfaces", "formula": "In48Ti26B39N11O106P40", "method": "A stack is periodic, with two abrupt interfaces on InP(001), and has no native oxide, interlayer, hydrogen or fixed charge. Both of the channel's faces end in In. The insulator has just enough extra anions to take the electrons of the faces' cut bonds. The insulator was melted and quenched between the faces by the learned potential PET-MAD, with every mass set to 25 u, under restraints that keep the channel whole, its back bonds free of anions, the anions apart and the film unpolarised. Then r²SCAN relaxed it for up to about eight steps at one k-point, with the channel's inner planes held, and lined up the two sides by the potentials at their atoms. The insulator's edges are medians over 6 cells of the glass alone, which PET-MAD quenched and r²SCAN relaxed. They are from PBE0 with 1/ε∞ of exact exchange, in one snapshot of PET-MAD's zero-point and 300 K vibrations. The channel's edges are HSE06's at r²SCAN's lattice, with the valence edge raised as spin–orbit coupling raises r²SCAN's. The code is our DFT code, but for the channel's lattice and spin–orbit shift and the glass's ε∞, which are VASP's.", "check_against_measurements": {"summary": "This method failed its check, against internal photoemission from one group on 12 channels and photoemission from seven groups on silicon. Between channels, a change in the insulator's conduction edge over the channel's valence edge was 0.68 eV off (root mean square), where 0.5 was allowed and predicting no change gives 0.70. A change of insulator was 0.69 eV off for electrons, against 0.64, and 0.87 for holes, against 0.92. Without silica, both were about twice as far off as predicting no change. Against internal photoemission, the conduction edges of insulators other than silica lay 0.5 eV too low on silicon, on average, and 0.5 eV too high on germanium. Barriers for holes were 0.7 eV too high on average, and Al₂O₃'s and HfO₂'s on silicon 0.9 to 2.3 eV too high. Nine of the alloy channels weren't compared, SiGe among them. The channel's gap, which the barrier for electrons subtracts, is unchecked, as are the density, the permittivity and the bonds.", "properties": {}}, "caveats": ["The potential feels no long-range field, and it sets where the ions near the interface end up, and so the interface's dipole. Melting eight pairs again in r²SCAN moved their mean barriers by up to 0.7 eV, and the standard errors leave that out.", "A stack has a gap if r²SCAN gives it over 0.3 eV at its one k-point. The others are averaged in, and the mean is unsound if they are the majority.", "By our own rule, a cell is partly crystallised if its cations' strongest Bragg peak is over half a perfect crystal's. Glassy ones have 0.15 to 0.4 of it, and some lie between.", "The hybrid's gaps of these glasses can miss those of real films by about 2 eV either way. Silica's is 9.9 eV against a measured 8.9 (Afanas'ev and Stesmans, 2000)."], "this_stack": {"electron_barrier_ev": 1.934, "hole_barrier_ev": 2.235, "r2scan_gap_at_one_k_point_ev": 1.773}, "mean_of_all_stacks": {"electron_barrier_ev": 1.937, "hole_barrier_ev": 2.234, "percent_with_a_gap": 90.0}, "partly_crystallised": false, "strongest_bragg_peak_of_the_cations": 0.102, "mean_atom_of_the_channel_faces": {"bonds_to_insulator_anions": 2.562, "bonds_to_insulator_cations": 0.188, "bonds_along_the_face": 0.0, "share_with_under_four_bonds": 0.0}, "largest_force_left_ev_angstrom": 0.072, "quench_ps": 14.4, "structure_from_learned_potential": {"lattice_angstrom": [[11.81, 0.0, 0.0], [0.0, 11.81, 0.0], [0.0, 0.0, 35.053]], "sites_fractional": [["In", 0.9893, 0.981, 0.411], ["In", 0.2688, 0.2659, 0.4181], ["In", 0.9871, 0.5101, 0.4079], ["In", 0.2504, 0.7126, 0.433], ["In", 0.4972, 0.0009, 0.4341], ["In", 0.7263, 0.2012, 0.4302], ["In", 0.4961, 0.4818, 0.4077], ["In", 0.7223, 0.7298, 0.4134], ["P", 0.1223, 0.3694, 0.3784], ["P", 0.3781, 0.1162, 0.3821], ["P", 0.1406, 0.8606, 0.382], ["P", 0.3642, 0.6198, 0.3779], ["P", 0.6348, 0.3481, 0.3797], ["P", 0.8666, 0.125, 0.3794], ["P", 0.6043, 0.8764, 0.3802], ["P", 0.8577, 0.6248, 0.37], ["In", 0.9944, 0.2443, 0.3364], ["In", 0.2492, 0.9962, 0.3385], ["In", 0.0039, 0.7545, 0.3371], ["In", 0.2444, 0.4959, 0.3352], ["In", 0.4958, 0.2406, 0.3368], ["In", 0.7417, 0.9925, 0.3381], ["In", 0.493, 0.7477, 0.3368], ["In", 0.7389, 0.4851, 0.3345], ["P", 0.125, 0.125, 0.2948], ["P", 0.375, 0.375, 0.2948], ["P", 0.125, 0.625, 0.2948], ["P", 0.375, 0.875, 0.2948], ["P", 0.625, 0.125, 0.2948], ["P", 0.875, 0.375, 0.2948], ["P", 0.625, 0.625, 0.2948], ["P", 0.875, 0.875, 0.2948], ["In", 0.0, 0.0, 0.2527], ["In", 0.25, 0.25, 0.2527], ["In", 0.0, 0.5, 0.2527], ["In", 0.25, 0.75, 0.2527], ["In", 0.5, 0.0, 0.2527], ["In", 0.75, 0.25, 0.2527], ["In", 0.5, 0.5, 0.2527], ["In", 0.75, 0.75, 0.2527], ["P", 0.125, 0.375, 0.2106], ["P", 0.375, 0.125, 0.2106], ["P", 0.125, 0.875, 0.2106], ["P", 0.375, 0.625, 0.2106], ["P", 0.625, 0.375, 0.2106], ["P", 0.875, 0.125, 0.2106], ["P", 0.625, 0.875, 0.2106], ["P", 0.875, 0.625, 0.2106], ["In", 0.0, 0.25, 0.1685], ["In", 0.25, 0.0, 0.1685], ["In", 0.0, 0.75, 0.1685], ["In", 0.25, 0.5, 0.1685], ["In", 0.5, 0.25, 0.1685], ["In", 0.75, 0.0, 0.1685], ["In", 0.5, 0.75, 0.1685], ["In", 0.75, 0.5, 0.1685], ["P", 0.125, 0.125, 0.1263], ["P", 0.375, 0.375, 0.1263], ["P", 0.125, 0.625, 0.1263], ["P", 0.375, 0.875, 0.1263], ["P", 0.625, 0.125, 0.1263], ["P", 0.875, 0.375, 0.1263], ["P", 0.625, 0.625, 0.1263], ["P", 0.875, 0.875, 0.1263], ["In", 0.0057, 0.9921, 0.0831], ["In", 0.247, 0.2524, 0.0832], ["In", 0.0053, 0.4923, 0.0852], ["In", 0.2453, 0.7535, 0.0823], ["In", 0.4949, 0.0066, 0.0858], ["In", 0.7501, 0.2537, 0.0813], ["In", 0.502, 0.4997, 0.0829], ["In", 0.7474, 0.754, 0.0862], ["P", 0.1188, 0.3685, 0.0392], ["P", 0.3731, 0.1257, 0.0415], ["P", 0.1089, 0.8564, 0.0365], ["P", 0.3809, 0.6334, 0.0404], ["P", 0.6253, 0.3829, 0.0362], ["P", 0.8813, 0.1202, 0.042], ["P", 0.6174, 0.8786, 0.0467], ["P", 0.8678, 0.616, 0.0505], ["In", 0.997, 0.2309, 0.9929], ["In", 0.2404, 0.9962, 0.0046], ["In", 0.9706, 0.6953, 0.9945], ["In", 0.2593, 0.4958, 0.0054], ["In", 0.4959, 0.2485, 0.9983], ["In", 0.7498, 0.99, 0.0052], ["In", 0.5054, 0.7619, 0.9982], ["In", 0.7271, 0.5463, 0.9996], ["B", 0.9983, 0.0646, 0.6178], ["B", 0.4203, 0.3455, 0.6148], ["O", 0.6389, 0.5784, 0.8538], ["O", 0.0989, 0.709, 0.6031], ["O", 0.9198, 0.3646, 0.6114], ["O", 0.6646, 0.2348, 0.6862], ["O", 0.401, 0.4132, 0.8875], ["B", 0.9797, 0.0843, 0.4942], ["O", 0.4754, 0.1702, 0.6942], ["O", 0.9175, 0.4051, 0.8087], ["B", 0.5889, 0.5221, 0.8249], ["Ti", 0.8098, 0.2188, 0.7039], ["O", 0.6351, 0.1314, 0.9834], ["O", 0.0891, 0.7475, 0.771], ["O", 0.2442, 0.2031, 0.4749], ["Ti", 0.4405, 0.5865, 0.6262], ["O", 0.9384, 0.1602, 0.6085], ["B", 0.8881, 0.082, 0.9239], ["B", 0.4883, 0.3785, 0.8653], ["O", 0.3561, 0.0515, 0.7499], ["Ti", 0.1517, 0.8857, 0.7602], ["O", 0.9885, 0.1374, 0.9267], ["O", 0.229, 0.2369, 0.9161], ["B", 0.4519, 0.369, 0.4802], ["O", 0.9476, 0.1822, 0.8361], ["O", 0.3912, 0.2861, 0.5052], ["B", 0.1023, 0.6526, 0.7939], ["B", 0.5803, 0.1923, 0.7084], ["Ti", 0.5555, 0.7606, 0.5744], ["N", 0.7803, 0.7656, 0.89], ["O", 0.7852, 0.9194, 0.5074], ["O", 0.92, 0.3871, 0.5393], ["O", 0.4015, 0.8573, 0.9121], ["O", 0.5945, 0.6008, 0.4393], ["B", 0.6001, 0.4985, 0.7544], ["B", 0.6799, 0.1217, 0.5683], ["O", 0.0281, 0.4612, 0.9343], ["Ti", 0.9837, 0.7832, 0.6219], ["B", 0.454, 0.8065, 0.479], ["B", 0.8295, 0.6643, 0.656], ["Ti", 0.9952, 0.0443, 0.8233], ["Ti", 0.5776, 0.5921, 0.4905], ["O", 0.552, 0.2857, 0.8747], ["O", 0.6511, 0.1714, 0.9159], ["B", 0.0116, 0.8909, 0.6987], ["O", 0.461, 0.618, 0.5751], ["O", 0.5655, 0.3279, 0.4747], ["O", 0.2621, 0.9885, 0.9374], ["Ti", 0.327, 0.352, 0.9294], ["B", 0.2112, 0.9819, 0.8554], ["B", 0.7987, 0.6986, 0.5793], ["N", 0.9414, 0.483, 0.4648], ["O", 0.7649, 0.7177, 0.471], ["O", 0.3906, 0.3804, 0.4435], ["Ti", 0.2833, 0.7705, 0.828], ["B", 0.4577, 0.8397, 0.8793], ["O", 0.5547, 0.8901, 0.5495], ["N", 0.7995, 0.5756, 0.5699], ["O", 0.46, 0.4866, 0.4976], ["O", 0.5606, 0.9007, 0.874], ["O", 0.6356, 0.8743, 0.6535], ["O", 0.7574, 0.5938, 0.6732], ["O", 0.9097, 0.2579, 0.667], ["O", 0.7167, 0.2599, 0.8102], ["O", 0.1156, 0.6104, 0.9723], ["B", 0.6935, 0.1418, 0.9505], ["B", 0.9167, 0.0356, 0.7407], ["O", 0.1167, 0.4087, 0.493], ["B", 0.1185, 0.5207, 0.947], ["O", 0.6818, 0.8893, 0.9514], ["B", 0.7963, 0.8812, 0.8225], ["O", 0.8623, 0.9971, 0.9], ["O", 0.533, 0.3362, 0.6203], ["O", 0.8932, 0.3543, 0.9701], ["N", 0.8943, 0.7685, 0.5652], ["O", 0.962, 0.9572, 0.6054], ["O", 0.5659, 0.3892, 0.7539], ["O", 0.9522, 0.0594, 0.5315], ["O", 0.4694, 0.2453, 0.9353], ["B", 0.5963, 0.94, 0.8378], ["O", 0.9999, 0.194, 0.4823], ["O", 0.7594, 0.7788, 0.8103], ["Ti", 0.2154, 0.3525, 0.5991], ["O", 0.2911, 0.8469, 0.7844], ["B", 0.729, 0.7853, 0.9671], ["Ti", 0.8648, 0.9561, 0.5573], ["B", 0.6071, 0.2913, 0.5941], ["O", 0.8395, 0.808, 0.9784], ["Ti", 0.4004, 0.055, 0.7994], ["O", 0.5425, 0.8828, 0.4786], ["O", 0.6122, 0.5563, 0.7882], ["N", 0.7038, 0.7539, 0.5997], ["O", 0.3517, 0.2695, 0.5976], ["O", 0.5291, 0.9665, 0.8092], ["O", 0.9825, 0.9929, 0.4697], ["B", 0.1861, 0.8621, 0.6738], ["O", 0.8701, 0.5535, 0.9625], ["N", 0.0623, 0.8407, 0.6682], ["O", 0.0304, 0.5629, 0.791], ["O", 0.2577, 0.1243, 0.672], ["N", 0.9908, 0.9406, 0.7311], ["O", 0.4568, 0.7064, 0.501], ["B", 0.9643, 0.7079, 0.5366], ["N", 0.6544, 0.692, 0.9743], ["O", 0.0968, 0.0701, 0.6381], ["Ti", 0.867, 0.2636, 0.798], ["O", 0.1233, 0.0456, 0.871], ["O", 0.7925, 0.289, 0.4787], ["O", 0.4597, 0.9458, 0.6743], ["Ti", 0.942, 0.3413, 0.491], ["O", 0.241, 0.6416, 0.5653], ["O", 0.3682, 0.8287, 0.4538], ["B", 0.9463, 0.5159, 0.8131], ["O", 0.3617, 0.4449, 0.6246], ["O", 0.6298, 0.3524, 0.5623], ["O", 0.6438, 0.6625, 0.536], ["O", 0.1183, 0.9975, 0.7937], ["O", 0.8891, 0.5826, 0.8388], ["O", 0.8066, 0.1097, 0.9525], ["O", 0.1561, 0.2658, 0.6368], ["O", 0.9224, 0.6344, 0.6353], ["O", 0.7133, 0.9555, 0.8394], ["B", 0.7139, 0.8101, 0.6356], ["O", 0.1569, 0.2721, 0.5586], ["Ti", 0.7666, 0.6698, 0.8486], ["O", 0.1175, 0.5031, 0.5965], ["O", 0.2213, 0.8964, 0.709], ["O", 0.4547, 0.195, 0.8059], ["O", 0.1944, 0.6477, 0.8179], ["N", 0.7312, 0.0124, 0.5705], ["Ti", 0.6655, 0.304, 0.5133], ["Ti", 0.5818, 0.2657, 0.7857], ["B", 0.9249, 0.2604, 0.629], ["B", 0.5181, 0.8756, 0.6507], ["Ti", 0.6424, 0.9878, 0.5157], ["O", 0.5186, 0.429, 0.8309], ["Ti", 0.3743, 0.0564, 0.698], ["O", 0.3185, 0.6637, 0.6441], ["O", 0.6274, 0.5562, 0.722], ["O", 0.9227, 0.0926, 0.7747], ["N", 0.4615, 0.7971, 0.6241], ["B", 0.5539, 0.2335, 0.9093], ["O", 0.3672, 0.369, 0.9805], ["O", 0.424, 0.7671, 0.8522], ["Ti", 0.9374, 0.4818, 0.5792], ["O", 0.8171, 0.7859, 0.6559], ["O", 0.5624, 0.5746, 0.6579], ["O", 0.288, 0.4413, 0.5439], ["O", 0.1349, 0.1221, 0.9774], ["O", 0.8415, 0.0703, 0.7134], ["Ti", 0.0625, 0.5645, 0.4856], ["O", 0.9037, 0.918, 0.8226], ["B", 0.7166, 0.5683, 0.5407], ["O", 0.9889, 0.7495, 0.5007], ["B", 0.9275, 0.4547, 0.9557], ["B", 0.3476, 0.9094, 0.9416], ["O", 0.202, 0.8659, 0.8574], ["O", 0.0082, 0.5998, 0.5403], ["O", 0.307, 0.032, 0.841], ["O", 0.6528, 0.0638, 0.4554], ["O", 0.2412, 0.6137, 0.4891], ["B", 0.3444, 0.7758, 0.6371], ["O", 0.0932, 0.6301, 0.4373], ["O", 0.2261, 0.4778, 0.9404], ["O", 0.8735, 0.8496, 0.4237], ["Ti", 0.2241, 0.3251, 0.5168], ["Ti", 0.1493, 0.1093, 0.9237], ["B", 0.6464, 0.5735, 0.6846], ["O", 0.656, 0.1875, 0.5997], ["O", 0.3762, 0.8795, 0.9781], ["Ti", 0.8677, 0.8259, 0.4747], ["B", 0.3583, 0.1834, 0.4858], ["N", 0.6457, 0.1489, 0.5292], ["O", 0.2616, 0.854, 0.6441], ["O", 0.4203, 0.0954, 0.4786], ["Ti", 0.3355, 0.5847, 0.5284], ["O", 0.6049, 0.1684, 0.7464], ["Ti", 0.7332, 0.9009, 0.8992], ["B", 0.1707, 0.1548, 0.6493], ["O", 0.6953, 0.4923, 0.5115], ["O", 0.8478, 0.2914, 0.7459], ["B", 0.1538, 0.613, 0.5883]]}, "structure_after_r2scan": {"lattice_angstrom": [[11.81, 0.0, 0.0], [0.0, 11.81, 0.0], [0.0, 0.0, 35.053]], "sites_fractional": [["In", 0.9938, 0.9898, 0.4126], ["In", 0.2747, 0.2779, 0.4214], ["In", 0.9954, 0.5192, 0.4097], ["In", 0.2576, 0.7252, 0.4333], ["In", 0.4988, 0.0143, 0.4347], ["In", 0.7323, 0.2157, 0.4323], ["In", 0.5026, 0.491, 0.4096], ["In", 0.7267, 0.7401, 0.4144], ["P", 0.1261, 0.3744, 0.3801], ["P", 0.3787, 0.1257, 0.3836], ["P", 0.1427, 0.867, 0.3829], ["P", 0.3686, 0.6255, 0.3788], ["P", 0.6378, 0.3549, 0.3807], ["P", 0.8683, 0.1312, 0.3804], ["P", 0.6066, 0.8845, 0.381], ["P", 0.8615, 0.6306, 0.3718], ["In", 0.9978, 0.2482, 0.3372], ["In", 0.2525, 0.0003, 0.339], ["In", 0.0071, 0.7581, 0.3376], ["In", 0.2486, 0.4999, 0.3361], ["In", 0.4996, 0.2454, 0.3375], ["In", 0.7451, 0.9962, 0.3386], ["In", 0.4979, 0.7525, 0.3374], ["In", 0.7441, 0.4902, 0.3353], ["P", 0.125, 0.125, 0.2948], ["P", 0.375, 0.375, 0.2948], ["P", 0.125, 0.625, 0.2948], ["P", 0.375, 0.875, 0.2948], ["P", 0.625, 0.125, 0.2948], ["P", 0.875, 0.375, 0.2948], ["P", 0.625, 0.625, 0.2948], ["P", 0.875, 0.875, 0.2948], ["In", 0.0, 0.0, 0.2527], ["In", 0.25, 0.25, 0.2527], ["In", 0.0, 0.5, 0.2527], ["In", 0.25, 0.75, 0.2527], ["In", 0.5, 0.0, 0.2527], ["In", 0.75, 0.25, 0.2527], ["In", 0.5, 0.5, 0.2527], ["In", 0.75, 0.75, 0.2527], ["P", 0.125, 0.375, 0.2106], ["P", 0.375, 0.125, 0.2106], ["P", 0.125, 0.875, 0.2106], ["P", 0.375, 0.625, 0.2106], ["P", 0.625, 0.375, 0.2106], ["P", 0.875, 0.125, 0.2106], ["P", 0.625, 0.875, 0.2106], ["P", 0.875, 0.625, 0.2106], ["In", 0.0, 0.25, 0.1685], ["In", 0.25, 0.0, 0.1685], ["In", 0.0, 0.75, 0.1685], ["In", 0.25, 0.5, 0.1685], ["In", 0.5, 0.25, 0.1685], ["In", 0.75, 0.0, 0.1685], ["In", 0.5, 0.75, 0.1685], ["In", 0.75, 0.5, 0.1685], ["P", 0.125, 0.125, 0.1263], ["P", 0.375, 0.375, 0.1263], ["P", 0.125, 0.625, 0.1263], ["P", 0.375, 0.875, 0.1263], ["P", 0.625, 0.125, 0.1263], ["P", 0.875, 0.375, 0.1263], ["P", 0.625, 0.625, 0.1263], ["P", 0.875, 0.875, 0.1263], ["In", 0.0034, 0.9934, 0.0826], ["In", 0.2493, 0.2506, 0.0829], ["In", 0.0051, 0.4921, 0.0852], ["In", 0.2454, 0.7539, 0.0826], ["In", 0.4943, 0.0075, 0.0855], ["In", 0.7521, 0.2525, 0.081], ["In", 0.5029, 0.4989, 0.0831], ["In", 0.7459, 0.7569, 0.0858], ["P", 0.1197, 0.3681, 0.0397], ["P", 0.3778, 0.1279, 0.0401], ["P", 0.1094, 0.857, 0.0368], ["P", 0.384, 0.636, 0.0412], ["P", 0.6289, 0.3846, 0.0366], ["P", 0.8802, 0.1201, 0.04], ["P", 0.6194, 0.8845, 0.0456], ["P", 0.8665, 0.6164, 0.0515], ["In", 0.0015, 0.2335, 0.9926], ["In", 0.2436, 0.9949, 0.0054], ["In", 0.9718, 0.6987, 0.9966], ["In", 0.2607, 0.4982, 0.0075], ["In", 0.5007, 0.2557, 0.9968], ["In", 0.7428, 0.9997, 0.0009], ["In", 0.5079, 0.7639, 0.9986], ["In", 0.7299, 0.5477, 0.9998], ["B", 0.0172, 0.0861, 0.6191], ["B", 0.4322, 0.3722, 0.6158], ["O", 0.6725, 0.6002, 0.8457], ["O", 0.1113, 0.7283, 0.6045], ["O", 0.9347, 0.3868, 0.614], ["O", 0.6901, 0.2507, 0.6833], ["O", 0.3932, 0.4363, 0.8884], ["B", 0.9879, 0.1027, 0.4944], ["O", 0.4988, 0.1924, 0.6956], ["O", 0.9573, 0.4151, 0.8073], ["B", 0.5925, 0.5594, 0.8218], ["Ti", 0.8328, 0.2331, 0.7045], ["O", 0.6383, 0.1419, 0.9775], ["O", 0.1259, 0.7646, 0.7712], ["O", 0.2578, 0.2178, 0.4785], ["Ti", 0.4519, 0.6094, 0.6269], ["O", 0.9576, 0.1828, 0.6106], ["B", 0.9018, 0.0905, 0.9233], ["B", 0.4905, 0.4332, 0.8676], ["O", 0.3829, 0.0659, 0.7509], ["Ti", 0.1864, 0.9038, 0.7605], ["O", 1.0, 0.1494, 0.9273], ["O", 0.2409, 0.2452, 0.9191], ["B", 0.4642, 0.3846, 0.4828], ["O", 0.9821, 0.1983, 0.838], ["O", 0.405, 0.3022, 0.5085], ["B", 0.1347, 0.6691, 0.7939], ["B", 0.609, 0.205, 0.7059], ["Ti", 0.5683, 0.7842, 0.5742], ["N", 0.8066, 0.7686, 0.8903], ["O", 0.7914, 0.939, 0.5094], ["O", 0.933, 0.404, 0.5413], ["O", 0.4346, 0.8935, 0.9139], ["O", 0.6023, 0.6106, 0.4399], ["B", 0.6125, 0.507, 0.7547], ["B", 0.6862, 0.1375, 0.5709], ["O", 0.032, 0.4542, 0.9391], ["Ti", 0.9986, 0.8058, 0.6235], ["B", 0.4617, 0.8199, 0.4788], ["B", 0.8408, 0.6939, 0.658], ["Ti", 0.0316, 0.0632, 0.8237], ["Ti", 0.5922, 0.6082, 0.4915], ["O", 0.5774, 0.3613, 0.8782], ["O", 0.6784, 0.2388, 0.9175], ["B", 0.0345, 0.9092, 0.7011], ["O", 0.4713, 0.6431, 0.5762], ["O", 0.5775, 0.344, 0.4764], ["O", 0.2732, 0.9982, 0.9375], ["Ti", 0.3331, 0.3656, 0.9302], ["B", 0.2412, 0.998, 0.8559], ["B", 0.8119, 0.7202, 0.5805], ["N", 0.9495, 0.4982, 0.4674], ["O", 0.7608, 0.7334, 0.4733], ["O", 0.3989, 0.3934, 0.4465], ["Ti", 0.3126, 0.7849, 0.8296], ["B", 0.485, 0.858, 0.8818], ["O", 0.5686, 0.9135, 0.5485], ["N", 0.8126, 0.5966, 0.5715], ["O", 0.4728, 0.5029, 0.4996], ["O", 0.5916, 0.91, 0.8741], ["O", 0.6501, 0.903, 0.6524], ["O", 0.7667, 0.6308, 0.6776], ["O", 0.9357, 0.2792, 0.6696], ["O", 0.7546, 0.2539, 0.8133], ["O", 0.1131, 0.6107, 0.9756], ["B", 0.706, 0.1716, 0.9475], ["B", 0.9509, 0.0553, 0.742], ["O", 0.1273, 0.4252, 0.494], ["B", 0.1189, 0.5213, 0.9503], ["O", 0.6908, 0.89, 0.9504], ["B", 0.8342, 0.8937, 0.8226], ["O", 0.8868, 0.9972, 0.9023], ["O", 0.5453, 0.367, 0.6206], ["O", 0.8891, 0.3556, 0.9734], ["N", 0.9084, 0.789, 0.5671], ["O", 0.9806, 0.9799, 0.6063], ["O", 0.6025, 0.3945, 0.7635], ["O", 0.9592, 0.0842, 0.5319], ["O", 0.4864, 0.2813, 0.9335], ["B", 0.6269, 0.9431, 0.8372], ["O", 0.0127, 0.2108, 0.4812], ["O", 0.8093, 0.7883, 0.8098], ["Ti", 0.2275, 0.3746, 0.6005], ["O", 0.3257, 0.8657, 0.7871], ["B", 0.7337, 0.786, 0.9677], ["Ti", 0.8774, 0.9782, 0.559], ["B", 0.6161, 0.3103, 0.5956], ["O", 0.8431, 0.808, 0.9797], ["Ti", 0.432, 0.0595, 0.7999], ["O", 0.5498, 0.896, 0.4775], ["O", 0.5999, 0.5847, 0.7833], ["N", 0.7161, 0.7761, 0.5999], ["O", 0.3651, 0.2944, 0.5989], ["O", 0.5578, 0.9647, 0.8087], ["O", 0.9875, 0.0092, 0.4709], ["B", 0.2044, 0.885, 0.6738], ["O", 0.872, 0.5538, 0.9629], ["N", 0.0813, 0.8614, 0.6698], ["O", 0.0613, 0.5806, 0.7903], ["O", 0.2737, 0.1485, 0.6751], ["N", 0.0199, 0.9566, 0.7346], ["O", 0.4671, 0.722, 0.5014], ["B", 0.9739, 0.7265, 0.5379], ["N", 0.657, 0.6947, 0.975], ["O", 0.1157, 0.0911, 0.6398], ["Ti", 0.9016, 0.2736, 0.7983], ["O", 0.1509, 0.061, 0.8706], ["O", 0.8038, 0.302, 0.4807], ["O", 0.4746, 0.9699, 0.6744], ["Ti", 0.9536, 0.356, 0.4931], ["O", 0.2531, 0.6603, 0.5665], ["O", 0.3739, 0.8426, 0.4544], ["B", 0.9835, 0.5259, 0.8129], ["O", 0.3716, 0.4697, 0.6263], ["O", 0.6512, 0.3686, 0.5643], ["O", 0.6535, 0.6788, 0.5382], ["O", 0.1549, 0.0159, 0.7939], ["O", 0.928, 0.5864, 0.8407], ["O", 0.8115, 0.1201, 0.9483], ["O", 0.1719, 0.2874, 0.6387], ["O", 0.9343, 0.6591, 0.6387], ["O", 0.7437, 0.9585, 0.839], ["B", 0.7278, 0.8379, 0.6345], ["O", 0.1689, 0.2923, 0.5605], ["Ti", 0.8066, 0.6781, 0.8473], ["O", 0.1277, 0.5229, 0.5972], ["O", 0.2446, 0.9155, 0.7091], ["O", 0.5028, 0.1927, 0.8076], ["O", 0.2233, 0.6627, 0.8195], ["N", 0.7495, 0.0361, 0.5749], ["Ti", 0.6783, 0.3187, 0.5152], ["Ti", 0.6275, 0.2573, 0.7845], ["B", 0.9456, 0.2827, 0.6312], ["B", 0.5332, 0.9031, 0.6493], ["Ti", 0.6486, 0.009, 0.513], ["O", 0.5028, 0.4977, 0.8355], ["Ti", 0.3947, 0.0801, 0.6986], ["O", 0.3352, 0.6927, 0.645], ["O", 0.6368, 0.5404, 0.7186], ["O", 0.9617, 0.1175, 0.7752], ["N", 0.4759, 0.8273, 0.6229], ["B", 0.5775, 0.2932, 0.9098], ["O", 0.3685, 0.3731, 0.9823], ["O", 0.447, 0.7787, 0.8577], ["Ti", 0.9503, 0.5016, 0.5804], ["O", 0.8316, 0.8156, 0.6548], ["O", 0.575, 0.6041, 0.6583], ["O", 0.3, 0.4604, 0.5456], ["O", 0.1413, 0.123, 0.9786], ["O", 0.8744, 0.0876, 0.715], ["Ti", 0.0715, 0.5804, 0.4868], ["O", 0.9379, 0.9398, 0.8242], ["B", 0.7285, 0.5866, 0.5428], ["O", 0.9904, 0.7649, 0.5011], ["B", 0.9276, 0.4534, 0.9581], ["B", 0.3608, 0.9219, 0.9418], ["O", 0.2316, 0.8821, 0.8586], ["O", 0.0211, 0.6199, 0.5418], ["O", 0.3381, 0.0473, 0.8419], ["O", 0.6571, 0.0774, 0.4578], ["O", 0.2511, 0.6307, 0.4906], ["B", 0.3606, 0.804, 0.6364], ["O", 0.1014, 0.6404, 0.4384], ["O", 0.2286, 0.4856, 0.9434], ["O", 0.8744, 0.8618, 0.4258], ["Ti", 0.236, 0.344, 0.5185], ["Ti", 0.1624, 0.1177, 0.9252], ["B", 0.6582, 0.5925, 0.685], ["O", 0.649, 0.2012, 0.6015], ["O", 0.3763, 0.8788, 0.9779], ["Ti", 0.8668, 0.8402, 0.4766], ["B", 0.3723, 0.1993, 0.4891], ["N", 0.6564, 0.1654, 0.5313], ["O", 0.2772, 0.8816, 0.6434], ["O", 0.434, 0.1106, 0.4819], ["Ti", 0.3475, 0.6044, 0.5293], ["O", 0.645, 0.1701, 0.7423], ["Ti", 0.7572, 0.9025, 0.8999], ["B", 0.1876, 0.177, 0.6513], ["O", 0.7085, 0.511, 0.5132], ["O", 0.862, 0.3057, 0.7474], ["B", 0.1647, 0.6329, 0.589]]}, "definitions": "The barrier for holes is the channel's valence edge less the insulator's, and that for electrons is the insulator's conduction edge less the channel's. By our own rule, the glass's valence edge passes over one filled level for every 20 anions, which in oxides usually puts it 0.2 to 0.7 eV under the highest, and with nitrogen can put it further. Its conduction edge passes over up to as many empty levels that are spread over fewer than ten atoms.", "run_times": ["r²SCAN and HSE06 on the channel's crystal in our DFT code (8 atoms): 28 s on 16 vCPUs (AMD EPYC).", "melt, quench and vibrations of the glass with PET-MAD, 6 runs (118 atoms): 1,337 to 2,561 s each on 4 vCPUs (AMD EPYC, Intel Xeon).", "r²SCAN relaxation of the glass in our DFT code, 6 runs (118 atoms): 423 to 1,026 s each on 16 vCPUs (AMD EPYC, Intel Xeon).", "levels of the glass in our DFT code, once with HSE06 and twice with dielectric-dependent PBE0, 6 runs (118 atoms): 294 to 524 s each on 16 vCPUs (AMD EPYC, Intel Xeon).", "melt and quench of the insulator on the channel with PET-MAD, 10 runs (270 atoms): 681 to 2,494 s each on 16 vCPUs (AMD EPYC, Intel Xeon).", "r²SCAN relaxation of the stack in our DFT code, 10 runs (270 atoms): 243 to 855 s each on 16 vCPUs (AMD EPYC, Intel Xeon)."]}